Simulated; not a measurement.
{"formula": "CaCr2F10", "space_group": "C2", "property": "magnetic ground state among collinear orders", "method": {"name": "r²SCAN+U (U = 1 eV on Cr)", "program": "dft", "known_error": "On oxides and halides with a U in our tests, it told rightly whether a magnet has a net moment or is an antiferromagnet in 158 of 184, missed measured ordered moments by 0.3 μB on average, and gave an order to 10 of 11 that really have none. Its competing phases and elements may have used one too. Put on one zero, their energies agreed within 0.13 meV per atom in nine of ten, but about one magnetic run in fifty ended in another state."}, "notes": ["The moments are spins alone, and a site's is that within a sphere whose radius is about 0.4 of its atom's shortest bond.", "In our tests on five chlorides and bromides, the gap in r²SCAN with a U was up to 1.5 eV too narrow. We have tested no fluoride, whose gap may be several eV too narrow."], "caution": "Some of these results are doubtful; see the notes after them.", "structure": {"cell": {"a": 8.908, "b": 6.437, "c": 7.423, "beta": 115.53}, "sites": [["Ca", "2a", 0, 0, 0], ["Cr", "4c", 0.0048, 0.4572, 0.2552], ["F", "2a", 0, 0.3811, 0], ["F", "2b", 0, 0.5247, 0.5], ["F", "4c", 0.0124, 0.73, 0.2022], ["F", "4c", 0.0238, 0.1833, 0.7296], ["F", "4c", 0.2188, 0.4362, 0.3683], ["F", "4c", 0.2235, 0.4834, 0.8688]], "relaxed_in": "r²SCAN+U (U = 1 eV on Cr)", "starting_structure": "a calculated one from the Materials Project"}, "values": {"magnetic_order": "antiferromagnetic", "kind_of_order_is_decided_in_this_method": true, "net_moment_μB_per_formula_unit": 0.0, "site_moments_μB": {"Cr": [1.56, -1.56]}, "list_of_orders": [{"order": "spins opposed in all of the Cr–Cr pairs at 3.67 Å, all at 3.75 Å and none at 5.38 Å", "energy_meV_per_magnetic_atom": -4.7}, {"order": "the ground state's order (spins opposed in all of the Cr–Cr pairs at 3.67 Å, all at 3.75 Å and all at 5.38 Å)", "energy_meV_per_magnetic_atom": -4.7}, {"order": "spins opposed in all of the Cr–Cr pairs at 3.67 Å, none at 3.75 Å and all at 5.38 Å", "energy_meV_per_magnetic_atom": -4.0}, {"order": "spins opposed in all of the Cr–Cr pairs at 3.67 Å, none at 3.75 Å and half at 5.38 Å", "energy_meV_per_magnetic_atom": -3.8}, {"order": "parallel spins", "energy_meV_per_magnetic_atom": 0}]}, "ground_state": {"method": "r²SCAN+U", "program": "dft", "energy_above_hull_meV_per_atom": 12}, "notes_on_the_results": {"notes": ["By their coarse meshes of k-points, the list's energies can be several meV off.", "Spins are opposed in all of the Cr–Cr pairs at 3.67 Å and in all at 3.75 Å. The spins form alternating (001) layers, 3.4 Å apart. The pairs that F bridges at over 140° are Cr–F–Cr at 3.67 Å (153°) and 3.75 Å (151°), all opposed.", "This is the lowest state found from ten collinear starts. The list's distances and energies, per Cr, are from rougher runs with fewer k-points, on the structure relaxed from parallel spins. With the full k-points, and relaxed only where that promised a gain, this state lies 4.7 meV per Cr below parallel spins. Relaxing this order promised next to no gain, so its structure is the one to which the parallel start relaxed. The list leaves out further states, from −3.8 up.", "The electrons with a U may settle in several states, and this is the lowest that a search found in this cell."]}}